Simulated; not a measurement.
{"formula": "Sr3SnAs4", "space_group": "Pnma", "property": "point defect", "of": {"defect": "N on As's site", "site": ["As", "4c", 0.1849, 0.25, 0.7879]}, "method": {"name": "HSE06 supercell at one k-point, with the atoms held where r²SCAN+rVV10 left them after a search in PBEsol, and corrected for its size", "program": "VASP 6.6.1, with our DFT code for the band gap and the permittivities, and pydefect 0.10.1 for the correction"}, "notes": ["Charges from +2 to −2 were calculated, in a supercell of 64 atoms whose images lie 13.1 Å apart. There, at one mean-value k-point, away from Γ, VASP relaxed 19 defect structures with PBEsol, and then, with r²SCAN+rVV10, the best at each charge that the defect held. A relaxation stops, often at its first step in the second functional, once it is predicted to gain under 4 meV more in the first or 8 meV in the second, and that gain is counted. One that runs out of steps may have up to 50 meV left. The size correction (after Kumagai and Oba) uses a static permittivity of 19 to 29 by axis. Of three sites it is on the one that is lowest at a charge of 0, by 0.59 and 0.79 eV in PBEsol. Its other charges were started only there, and on another site its levels may differ.", "VASP then ran HSE06 on one of the defect's structures and on the perfect cell, with the atoms held. Those are the states that were stable in r²SCAN or might become so, and the hybrid hasn't tested any other charge. The valence-band top is the perfect cell's highest level, moved by r²SCAN's step from its k-point to the true top, and the gap of 1.1 eV is HSE06's by our DFT code. These values leave out spin–orbit coupling, which hardly changes the ground state's gap.", "An electron that might trap itself beside it wasn't sought. Only the nearest neighbours are listed, so longer bonds may be left out."], "caution": "The crystal's structure or ground state is in some doubt; see the notes after the results.", "structure": {"cell": {"a": 8.546, "b": 10.811, "c": 9.982}, "sites": [["Sr", "4c", 0.156, 0.25, 0.0903], ["Sr", "8d", 0.0514, 0.5536, 0.3102], ["Sn", "4c", 0.265, 0.25, 0.5425], ["As", "4c", 0.0205, 0.25, 0.3897], ["As", "4c", 0.1849, 0.25, 0.7879], ["As", "8d", 0.1304, 0.5327, 0.9603]], "relaxed_in": "r²SCAN+rVV10", "starting_structure": "a calculated one from the Alexandria database"}, "values": {"host_band_gap_eV": 1.15, "stable_charges": [0], "transition_levels": []}, "ground_state": {"method": "r²SCAN+rVV10", "program": "our DFT code", "energy_above_hull_meV_per_atom": 83, "magnetic_order": "none"}, "notes_on_the_results": {"notes": ["The defect is neutral at every Fermi level, with no level found in the gap. No positive state was found to be stable in the gap. No negative state was found to be stable in the gap.", "Counting from the valence-band top, the study from r²SCAN+rVV10's energies, in the same gap, has no level in the gap.", "At a charge of 0, it has 1 Sn at 2.08 Å and 3 Sr at 2.70 to 2.90 Å, where As had 1 Sn at 2.54 Å and 3 Sr at 3.03 to 3.09 Å.", "The remaining notes are on the crystal's structure and ground state.", "At its size, the gap in r²SCAN+rVV10 is typically 20 to 40% too narrow, by our tests, and can be under half the real one."], "on_the_method": {"known_error": "This sort of defect wasn't checked systematically, but donors' levels deeper than 0.1 eV were 0.3 eV from measured ones on average, and anion vacancies' 0.5 eV."}}, "run_times": {"this_property": ["Our DFT code, r²SCAN single point, 2 runs (32 atoms): 9 s (54 k-points) and 12 s (3×3×3 k-mesh) on 16 vCPUs (AMD EPYC).", "Our DFT code, r²SCAN single point with band energies, 4 runs (32 atoms, 36 k-points): from 17 s (bands at 4 k-points) to 43 s (bands at 22 k-points) on 16 vCPUs, summing to 2.0 min.", "Our DFT code, HSE06 single point with band energies (32 atoms, 8 k-points, bands at 5 k-points): 3.9 min on 32 vCPUs (AMD EPYC).", "Our DFT code, r²SCAN DFPT Γ-point phonons, permittivity and Born charges with their ground state (32 atoms, 36 k-points, 288-point k-mesh for the density and further k-points of its own for the field's response): 19 min on 32 vCPUs (Intel Xeon).", "pydefect, finite-size charge corrections, 15 runs: 1 to 3 s each on 4 vCPUs (AMD EPYC), summing to 24 s.", "Its runs, timed or not, include those on the perfect crystal, and the semilocal search for the defect's structures."]}}